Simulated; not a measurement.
{"fragment": "cyclo[C(CH3)(O)CHCHCHCH]", "formula": "C6H7O", "face": "Ru(0001)", "about": "Part of a network of reactions for the thermal atomic layer deposition of Ru on itself. The slab was cut from the crystal at rev-vdW-DF2's lattice (a = 2.711, c = 4.276 Å), and is 6.4 Å thick, with its lowest 50% of atoms held. In rev-vdW-DF2's tests of this slab with Cl, CO and an adatom, a finer k-mesh than the energies' moved an energy of adsorption by up to 0.01 eV (0.5%), a wider cell (where the site was the same) by 0.01 eV (0.6%), and more held layers by 0.07 eV (3.3%), where the percentages are of those energies' mean size.", "method": "Plane-wave PAW DFT. rev-vdW-DF2 made the structures and vibrations, from starts that learned potentials proposed, and r²SCAN+rVV10, optB88-vdW and RPBE are single points on those structures. optB88-vdW is close kin to rev-vdW-DF2, so their agreement shows little, and RPBE has no dispersion, so it binds large fragments too weakly. A star marks what is adsorbed. Each fragment is alone in its cell on a clean face, where a film that grows is crowded and rough. Energies are electronic, with no zero-point energy unless they say so. The slab is Ru64, with its lowest 32 atoms held, in a cell of 1.02 nm² by 25 Å, with a dipole correction. Its k-mesh is 2×2 shifted for structures and 3×3 shifted for energies, which are extrapolated from a Gaussian smearing of 0.2 eV. Each energy had a search for lower electronic states. rev-vdW-DF2's also tested for a magnet, and the other methods have spin only where it found one. Free molecules and solids were relaxed in rev-vdW-DF2 too, in cells and meshes of their own, and each method has one cutoff for them and the slab. Atoms count as bonded within 1.22 times the sum of their covalent radii plus 0.1 Å, and hollows of different stacking aren't told apart. Wavenumbers are with the slab held still, so by the reduced mass the stretch of a bond to one of its atoms is too low, by up to about half where that atom is much the lighter.", "search": "The learned potential PET-MAD relaxed 112 starts, which were made by docking it at random sites. It then tried 96 changes to the lowest. Another learned potential relaxed 144 more starts. DFT relaxed 5 of the proposed structures.", "known_errors": ["Against 9 binding energies of H, O and small molecules on Ru, Rh and Ir, derived from measurements, the mean absolute error was 0.33 eV (29% of the mean size) in rev-vdW-DF2, 0.49 (43%) in r²SCAN+rVV10, 0.33 (29%) in optB88-vdW and 0.29 (25%) in RPBE. In rev-vdW-DF2, all of them were too strong. RPBE's error is mostly that of NH₃ and two alkanes, which it binds too weakly or not at all. In rev-vdW-DF2, 7 differences between them of over 0.2 eV (0.61 on average) were 25% off, and 100% had the right sign. So rev-vdW-DF2 missed our pass mark (0.2 eV and 25%, with differences under 50% off and 85% right in sign). Trends between faces are barely tested. No measured case had a halogen, a precursor or a large ligand, or was on Mo or a compound.", "A random 75 early fragments were searched again, about three times as hard and from another seed. In rev-vdW-DF2 that found a state over 0.1 eV lower (3% of a mean formation energy) in 6 of them, by at most 0.8 eV. The larger ones among them had had about 50 to 65 starts on PET-MAD, where later ones have 112."], "first_starts_that_became_something_else_on_PET-MAD": {"CH3C(O)CHCHCHCH*": 17, "[CH3][C]12[CH][CH][CH][CH]1[O]2*": 4, "cyclo[C(CH3)(O)CCHCHCH]* + H*": 2, "[CH3][C]12[CH][C][CH][CH]1[O]2* + H*": 1, "others": 1}, "formation_energy_eV": {"reaction": "6 CH4(g) + H2O(g) → cyclo[C(CH3)(O)CHCHCHCH]* + 9.5 H2(g)", "rev-vdW-DF2": 4.79, "r²SCAN+rVV10": 5.36, "optB88-vdW": 4.85, "RPBE": 7.37, "range": "2.58 eV, 46% of their mean size (0.57 eV without RPBE)", "signs": "agree"}, "in_rev-vdW-DF2": {"bonded": "O to 1 Ru; C to 1 Ru (×3); C to 2 Ru", "bonds_to_the_slab_Å": {"O6–Ru(s)": [1.96], "C7–Ru(s)": [2.16], "C9–Ru(s)": [2.32], "C11–Ru(s)": [2.36, 2.51], "C13–Ru(s)": [2.15]}, "own_bonds_Å": {"C1–C5": 1.53, "C5–O6": 1.41, "C5–C7": 1.54, "C7–C9": 1.44, "C9–C11": 1.48, "C5–C13": 1.54, "C11–C13": 1.45}, "bader_charge_e": -0.77, "bader_charges_e": {"C1": 0.02, "C5": 0.55, "O6": -0.96, "C7": -0.13, "C9": -0.16, "C11": -0.17, "C13": -0.13}, "work_function_eV": {"clean": 5.3, "with_it": 4.52}, "d_band_centre_of_the_bonded_atoms_when_clean_eV": -1.46, "largest_move_of_a_slab_atom_Å": 0.1, "wavenumbers_cm-1": "72 97 99 194 223 248 275 337 400 410 507 574 582 640 700 776 783 797 883 887 897 936 940 997 1023 1037 1102 1139 1204 1257 1289 1304 1340 1424 1434 2940 3016 3020 3035 3041 3049 3056", "poses_and_their_eV_above_it_on_the_structures_mesh": [["O to 2 Ru; C to 1 Ru (×4)", -0.01], ["O to 1 Ru; C to 1 Ru (×3); C to 2 Ru", 0.0], ["O to 2 Ru; C to 1 Ru (×3); C to 2 Ru", 0.05], ["O to 1 Ru; C to 1 Ru (×4)", 0.05]], "structure_Å": "C1 0.00 0.00 4.12; H2 -0.03 -0.94 4.69; H3 0.91 0.55 4.39; H4 -0.87 0.61 4.40; C5 -0.01 -0.27 2.61; O6 0.03 0.99 1.97; C7 -1.24 -1.12 2.22; H8 -2.19 -0.87 2.70; C9 -0.82 -2.49 2.09; H10 -1.43 -3.33 2.43; C11 0.66 -2.54 2.08; H12 1.21 -3.41 2.43; C13 1.16 -1.19 2.22; H14 2.12 -1.02 2.71; Ru(s) -0.02 0.92 0.01; Ru(s) -1.40 -1.45 0.10; Ru(s) 1.35 -1.46 0.09; Ru(s) -0.02 -3.79 0.00"}, "run_times": ["a search for a fragment's poses with the learned potential PET-MAD (78 atoms): 667 s on 16 vCPUs (Intel Xeon).", "relaxations with a learned potential, and not DFT (78 atoms): 24 s on one shared H100.", "rev-vdW-DF2 relaxation of a slab, 6 runs (64 to 78 atoms): 29 to 1,709 s each on 16 vCPUs (AMD EPYC, Intel Xeon).", "rev-vdW-DF2 single point on a slab, with a search for lower electronic states, 4 runs (64 to 78 atoms): 18 to 960 s each on 16 vCPUs (AMD EPYC, Intel Xeon).", "r²SCAN+rVV10 single point on a slab, with a search for lower electronic states, 2 runs (64 to 78 atoms): 115 to 458 s each on 16 vCPUs (AMD EPYC, Intel Xeon).", "optB88-vdW single point on a slab, with a search for lower electronic states, 2 runs (64 to 78 atoms): 35 to 129 s each on 16 vCPUs (AMD EPYC, Intel Xeon).", "RPBE single point on a slab, with a search for lower electronic states, 2 runs (64 to 78 atoms): 31 to 41 s each on 16 vCPUs (AMD EPYC).", "rev-vdW-DF2 force constants of an adsorbate by finite differences in the DFT code, 3 runs (78 atoms): 337 to 519 s each on 16 vCPUs (AMD EPYC)."]}